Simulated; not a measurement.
{"formula": "Ta1.5Nb1.5Sn", "space_group": "Pm-3n", "property": "random alloy", "of": {"alloy": "(Ta1-xNbx)3Sn", "x": 0.5}, "method": {"name": "r²SCAN on a special quasirandom cell of 64 atoms, at 0 K and without the entropy of mixing", "program": "The DFT code, and icet 4.0 for the arrangement", "known_error": "We have no test on such alloys, and in our tests on eight alloys of two metals, the mixing energy missed the measured or fitted one by 17 meV per atom on average, and by 48 in Cu–Au."}, "notes": ["The formation energy is relative to bcc Nb, bcc Ta and grey Sn.", "r²SCAN puts grey tin, the reference for Sn, about 0.1 eV per atom too far below white tin, the metal (against the real difference in Mehl et al., arXiv:2010.07168). So a metal's formation energy can be about 0.1 eV too high for each Sn atom, as our fit to measured intermetallics also finds, with a wide scatter. That changes its energy above the hull only where elemental Sn is a competing phase."], "structure": {"cell": {"a": 5.299}, "sites": [[{"Ta": 0.5, "Nb": 0.5}, "6c", 0.25, 0, 0.5], ["Sn", "2a", 0, 0, 0]], "relaxed_in": "r²SCAN", "starting_structure": "one between the relaxed Ta3Sn and Nb3Sn, both begun in the structure of Ta3Sn, which is a measured one from the Crystallography Open Database"}, "values": {"mixing_energy_meV_per_atom": -0.2, "interaction_parameter_eV_per_shared_site": -0.001, "formation_energy_eV_per_atom": -0.155, "net_spin_moment_μB_per_atom": 0.0, "density_g_per_cm3": 11.82, "volume_Å3_per_atom": 18.6, "volume_above_vegards_law_percent": 0.0}, "ground_state": {"method": "r²SCAN", "program": "dft", "energy_above_hull_meV_per_atom": 4}, "notes_on_the_results": {"notes": ["Among measured and predicted phases the hull is of TaNb2Sn (P4_2/mmc), Ta13Sn3 (Pmmm) and Nb6Sn5 (Immm), and lies 4 meV per atom below the end members in this structure, from which the mixing energy is taken.", "The mixing energy takes the end members on the cell's own k-points, and would be 0.0 meV per atom with them on their usual meshes. In our tests on small cells of metals, the k-points left errors of up to 4 meV per atom in the mixing energy.", "The cell's spins were started in the ferromagnetic order that was found for Nb3Sn. No other start was tried, so a lower state may exist, and a real alloy's spins may be disordered. The mixing energy is taken from each end member's own lowest state, which for Ta3Sn has no moments.", "The cell ended with next to no moment.", "The structure is the supercell's average, in Ta3Sn's symmetry, and the atoms lie up to 0.07 Å from its sites. A learned potential took the relaxation's first steps, and DFT finished it.", "Another structure of this formula, one from OQMD in space group Pmm2, lies 1 meV per atom below the crystal, which counts as a tie, and has nearly the same volume."]}, "run_times": {"this_property": ["r²SCAN single point, 8 runs: from 3 s (8 atoms, 256 k-points, light settings) to 27 s (16 atoms, 128 k-points, spin-polarised, light settings) on 4 vCPUs, summing to 92 s.", "r²SCAN single point (8 atoms, 256 k-points, spin-polarised, light settings): 3 s on one H100 GPU.", "r²SCAN single point, 2 runs (16 atoms, 128 k-points, spin-polarised, light settings): 7 to 11 s each on 16 vCPUs (Intel Xeon).", "r²SCAN relaxation (8 atoms, 256 k-points, 4 steps): 11 s on 4 vCPUs (Intel Xeon Platinum 8488C).", "r²SCAN single point with band energies, 2 runs (8 atoms, 500 k-points, bands at 68 k-points): 10 to 11 s each on 4 vCPUs.", "r²SCAN single point with density of states (8 atoms, 128 k-points, 1,024-point k-mesh for the density of states): 10 s on 4 vCPUs (Intel Xeon Platinum 8488C).", "r²SCAN+SOC single point with density of states (8 atoms, 128 k-points, 1,024-point k-mesh for the density of states): 16 s on 4 vCPUs (Intel Xeon 6975P-C).", "The learned potential PET-MAD, first guess at the structure, which DFT may not use (8 atoms): 7 s on 4 vCPUs (AMD EPYC).", "r²SCAN single point, 11 runs: from 4 s (8 atoms, 54 k-points, spin-polarised) to 77 s (8 atoms, 768 k-points, spin-polarised) on 4 vCPUs (AMD EPYC), summing to 3.3 min.", "r²SCAN single point, 2 runs: 4 s (16 atoms, 128 k-points, spin-polarised, light settings) and 5.7 min (64 atoms, 96 k-points) on 16 vCPUs.", "r²SCAN relaxation (8 atoms, 256 k-points, spin-polarised, 4 steps): 9 s on 4 vCPUs (AMD EPYC).", "r²SCAN relaxation, 2 runs (64 atoms, 45 k-points, spin-polarised, 4 steps): 14 to 15 min each on 16 vCPUs (Intel Xeon).", "r²SCAN single point with band energies, 2 runs (8 atoms, 686 k-points, bands at 68 k-points, spin-polarised): 12 to 14 s each on 16 vCPUs (Intel Xeon).", "The learned potential PET-OMat, relaxations of the shaken end members, with the choice of their supercell (64 atoms): 26 s on 4 vCPUs (AMD EPYC).", "icet and the learned potential PET-OMat, search for a special quasirandom structure, and its relaxation to start DFT from (64 atoms): 22 s on 4 vCPUs (AMD EPYC).", "Together these used 10 vCPU-hours and 3 s of an H100.", "Of these, the runs added for a random alloy's supercell (methods run: r²SCAN, a learned potential) used 10 vCPU-hours and 3 s of an H100.", "A calculation may also rest on runs that weren't added for it.", "Its runs, timed or not, include those on its pure end members."]}}